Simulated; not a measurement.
{"formula": "Zr4Mn", "space_group": "I4/m", "property": "relaxed structure and formation energy", "method": {"name": "r²SCAN", "program": "dft", "known_error": "On magnetic metals in our tests, it missed measured formation enthalpies by 0.08 eV per atom and volumes by 2% on average. Its competing phases and elements may have used any of our builds. Put on one zero, their energies agreed within 0.13 meV per atom in nine of ten, but about one magnetic run in fifty ended in another state."}, "notes": ["A learned potential took the relaxation's first steps, and DFT finished it. No distortion of lower symmetry was looked for, except any that an order of spins or orbitals brings, so the crystal may be unstable against one.", "The hull is built from a list of measured and predicted phases of these elements, in the same method. Most of those were relaxed by a learned potential and then loosely by DFT, which in a few left the potential's cell as it was.", "In our tests the cohesive energies of 22 transition metals missed by 0.4 eV per atom on average, and a compound carries its elements' errors in proportion.", "The states at the Fermi level are averaged over about 0.1 eV.", "The formation energy is relative to ω-Zr (lower in r²SCAN than its usual form) and antiferromagnetic δ-Mn (lower in r²SCAN than its usual form).", "Our list of phases has no other structure of this formula, so none was compared.", "r²SCAN can give a metal moments that are too large, or that the real one lacks, and can choose the wrong order."], "structure": {"cell": {"a": 7.751, "c": 3.516}, "sites": [["Zr", "8h", 0.2207, 0.4134, 0], ["Mn", "2a", 0, 0, 0]], "relaxed_in": "r²SCAN", "before_relaxation": {"source": "a calculated one from the Alexandria database", "space_group": "I4/m", "cell": {"a": 7.903, "c": 3.276}, "sites": [["Zr", "8h", 0.2308, 0.4173, 0], ["Mn", "2a", 0, 0, 0]]}}, "values": {"formation_energy_eV_per_atom": 0.066, "energy_above_hull_meV_per_atom": 118, "cohesive_energy_eV_per_atom": 5.13, "band_gap_eV": 0.0, "states_at_fermi_level_per_eV_per_atom": 1.18, "unenhanced_sommerfeld_coefficient_mJ_per_K2_per_mol_of_atoms": 2.78, "density_g_per_cm3": 6.6, "volume_Å3_per_atom": 21.13, "magnetic_order": "antiferromagnetic", "kind_of_order_is_decided_in_this_method": true, "net_moment_μB_per_formula_unit": 0.0, "dimensions_of_bonding": 3, "is_polar": false, "nearest_neighbours_Å": {"Zr–Mn": 2.87}, "neighbours": {"Zr": "2 Mn at 2.87 Å and 11 Zr at 3.12 to 3.67 Å [1 more Mn at 3.63 Å]", "Mn": "8 Zr at 2.87 Å [cube]"}, "shortest_distances_of_other_pairs_Å": {"Mn–Mn": 3.52}, "lowest_mixture_of_other_formulas": [{"formula": "Zr", "share_of_atoms": 0.7}, {"formula": "ZrMn2", "space_group": "P6_3/mmc", "share_of_atoms": 0.3, "formation_energy_eV_per_atom": -0.171, "structure_is_from": "the Materials Project"}], "energy_above_that_mixture_meV_per_atom": 118}, "run_times": {"relaxation_and_ground_state": ["The learned potential PET-OMat, first guess at the structure, which DFT may not use (5 atoms): 9 s on 4 vCPUs (AMD EPYC).", "r²SCAN single point, 29 runs: from 4 s (5 atoms, 375 k-points, light settings) to 8.6 min (20 atoms, 192 k-points, spin-polarised, light settings) on 4 vCPUs, summing to 25 min.", "r²SCAN single point (20 atoms, 192 k-points, spin-polarised, light settings): 43 s on 16 vCPUs (AMD EPYC).", "r²SCAN relaxation, 4 runs: from 21 s (5 atoms, 375 k-points, 5 steps) to 74 s (10 atoms, 192 k-points, spin-polarised, 8 steps) on 4 vCPUs (Intel Xeon), summing to 3.4 min.", "r²SCAN single point with band energies (10 atoms, 450 k-points, bands at 154 k-points, spin-polarised): 76 s on 4 vCPUs (Intel Xeon 6975P-C).", "Together these used 2.2 vCPU-hours."]}}